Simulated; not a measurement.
{"formula": "NaZn2GaCl6", "space_group": "C2/c", "property": "effective masses", "method": {"name": "r²SCAN+rVV10 without spin–orbit coupling or phonons, as the bare bands' conductivity masses, averaged over each edge's carriers at 300 K", "program": "The DFT code and BoltzTraP2 26.3.1", "known_error": "In our tests against HSE06 with spin–orbit coupling, r²SCAN's mean masses were 8% off for the electrons of 12 semiconductors and 13% off for the holes of nine, which were mostly too light."}, "notes": ["A carrier's mass is the harmonic mean over directions.", "The distance to the next band is the least at one k-point, among the states within 0.1 eV of the edge.", "Coordinates of k are in the reciprocal axes of the conventional cell.", "The remaining notes are on the crystal's structure and ground state.", "The gap of a halide in r²SCAN+rVV10 is typically 25 to 35% too narrow, by our tests."], "values": {"electron_mass_mₑ": 1.5, "electron_masses_by_direction_mₑ": {"at 15° from the normal to the bc plane": 0.62, "along b": 4.1, "at 15° from c": 6.5}, "electron_density_of_states_mass_mₑ": 4.0, "effective_density_of_conduction_states_at_300_K_per_cm3": 2e+20, "conduction_bottom_at": "near k = (0.76, 0, 0.31)", "distance_to_the_next_conduction_band_eV": 0.11, "hole_mass_mₑ": 2.6, "hole_masses_by_direction_mₑ": {"at 15° from the normal to the bc plane": 1.1, "along b": 5.2, "at 15° from c": 17}, "hole_density_of_states_mass_mₑ": 5.2, "effective_density_of_valence_states_at_300_K_per_cm3": 3e+20, "valence_top_at": "near k = (0.76, 0, 0.31)", "distance_to_the_next_valence_band_eV": 0.07}, "structure": {"cell": {"a": 12.845, "b": 12.348, "c": 6.537, "beta": 98.25}, "sites": [["Na", "4e", 0, 0.2183, 0.25], ["Zn", "8f", 0.1973, 0.089, 0.7916], ["Ga", "4e", 0, 0.5968, 0.25], ["Cl", "8f", 0.1219, 0.2318, 0.6246], ["Cl", "8f", 0.1278, 0.3951, 0.1622], ["Cl", "8f", 0.1407, 0.0674, 0.1111]], "relaxed_in": "r²SCAN+rVV10", "starting_structure": "a calculated one from the Alexandria database"}, "ground_state": {"method": "r²SCAN+rVV10", "program": "dft", "energy_above_hull_meV_per_atom": 74, "magnetic_order": "none"}, "run_times": {"this_property": ["r²SCAN+rVV10 single point with band energies, 6 runs (20 atoms, 24 k-points): from 9 s (bands at 39 k-points) to 30 s (bands at 265 k-points) on 16 vCPUs, summing to 2.1 min.", "r²SCAN+rVV10 single point with band energies (20 atoms, 24 k-points, bands at 2 k-points): 6 s on 4 vCPUs (AMD EPYC).", "BoltzTraP2, band interpolation and Boltzmann transport (20 atoms, 5 bands, 661 irreducible k-points): 15 s on 4 vCPUs (AMD EPYC).", "Together these used 34 vCPU-minutes."]}}